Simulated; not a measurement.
{"formula": "Y3Bi2Te", "space_group": "Immm", "property": "electric field gradients and quadrupole couplings", "method": {"name": "r²SCAN+rVV10", "program": "dft", "known_error": "In our tests on 74 crystals, 83 quadrupole couplings of various elements lay typically 10% from the measured ones, and within 25% four times in five, though small ones can be far off."}, "notes": ["The gradients are for atoms at rest. Vzz is the tensor's principal value of largest size. A coupling is the size of eQVzz/h, for the isotope's tabulated quadrupole moment Q (Stone, IAEA, INDC(NDS)-0833, 2021, and for Bi arXiv:2503.19488). A site's number counts its element's sites in the structure's order. The gradients are calculated with harder PAW data than usual, which can change the gradients at elements other than Bi by about a tenth.", "Spin–orbit coupling is left out, which can move the gradients at and beside Bi and Te. In our tests it moved some heavy elements' by next to nothing, and Bi's in Bi₂Se₃ by over half."], "caution": "Some of these results are doubtful; see the notes after them.", "values": {"sites": {"Y1": {"Vzz_1e21_V_per_m2": 3.81, "asymmetry": 0.03}, "Y2": {"Vzz_1e21_V_per_m2": -1.96, "asymmetry": 0.16}, "Bi": {"Vzz_1e21_V_per_m2": -2.13, "asymmetry": 0.83, "Vzz_axis": "along a", "isotope": "209Bi", "quadrupole_coupling_size_MHz": 21.7, "highest_NQR_line_MHz": 3.41}, "Te": {"Vzz_1e21_V_per_m2": 1.96, "asymmetry": 0.43}}}, "structure": {"cell": {"a": 4.42, "b": 6.24, "c": 13.238}, "sites": [["Y", "2a", 0, 0, 0], ["Y", "4i", 0, 0, 0.331], ["Bi", "4j", 0.5, 0, 0.166], ["Te", "2d", 0.5, 0, 0.5]], "relaxed_in": "r²SCAN+rVV10", "starting_structure": "a calculated one from the Open Quantum Materials Database"}, "ground_state": {"method": "r²SCAN+rVV10", "program": "dft", "energy_above_hull_meV_per_atom": 0, "magnetic_order": "none"}, "notes_on_the_results": {"notes": ["By Löwdin's projections, Bi's p orbital along the axis of Vzz holds 1.33 electrons, and the two across it 1.33 each on average. These counts move charge from anions to cations, so they compare only between sites with like neighbours, and to about 0.03 electron. In our tests an imbalance of under 0.2 electron followed the gradient poorly.", "At Y1, Y2 and Te, a coarser mesh of k-points may change the gradient by up to a quarter, or by 0.04 × 10²¹ V/m² where it is small.", "Where the asymmetry is near 1, Vzz's sign and axis say little."]}, "run_times": {"this_property": ["r²SCAN+rVV10 single point with electric field gradients, 2 runs (6 atoms, 800 eV cutoff): 23 s (1,080 k-points) and 48 s (2,560 k-points) on 16 vCPUs (AMD EPYC).", "r²SCAN+rVV10 single point (6 atoms, 480 k-points): 33 s on 4 vCPUs (Intel Xeon).", "Together these used 21 vCPU-minutes."]}}